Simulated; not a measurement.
{"formula": "CdBe2Se3", "space_group": "Fdd2", "property": "point defect", "of": {"defect": "interstitial H"}, "method": {"name": "HSE06 supercell at one k-point, with the atoms held where r²SCAN left them after a search in PBEsol, and corrected for its size", "program": "VASP 6.6.1, with our DFT code for the band gap and the permittivities, and pydefect 0.10.1 for the correction", "known_error": "Hydrogen's levels were 0.09 eV from measured ones on average in eight semiconductors, though in wide gaps it came out deep where a shallow state is also seen."}, "notes": ["Charges from +1 to −1 were calculated, in a supercell of 72 atoms whose images lie 10.8 Å apart. There, at one mean-value k-point, away from Γ, VASP relaxed eleven defect structures with PBEsol, and then, with r²SCAN, the best at each charge that the defect held. A relaxation stops, often at its first step in the second functional, once it is predicted to gain under 4 meV more in the first or 8 meV in the second, and that gain is counted. One that runs out of steps may have up to 50 meV left. The size correction (after Kumagai and Oba) uses a static permittivity of 8.8 to 9.3 by axis.", "Only its likeliest places were calculated, so a lower one may have been missed. Only the nearest neighbours are listed, so longer bonds may be left out.", "The remaining notes are on the crystal's structure and ground state.", "The gap in r²SCAN is typically 20 to 30% too narrow, by our tests."], "caution": "Some of these results are doubtful; see the notes after them.", "structure": {"cell": {"a": 7.817, "b": 23.376, "c": 10.769}, "sites": [["Cd", "16b", 0.0056, 0.172, 0], ["Be", "8a", 0, 0, 0.0007], ["Be", "8a", 0, 0, 0.4989], ["Be", "16b", 0.0016, 0.1649, 0.4972], ["Se", "16b", 0.0033, 0.2635, 0.1389], ["Se", "16b", 0.0268, 0.4243, 0.6218], ["Se", "16b", 0.0283, 0.082, 0.6102]], "relaxed_in": "r²SCAN", "starting_structure": "a calculated one from the Alexandria database"}, "values": {"host_band_gap_eV": 3.34, "stable_charges": [1, -1], "transition_levels": [{"charges": "+1/-1", "above_valence_band_eV": 1.55, "below_conduction_band_eV": 1.8}]}, "ground_state": {"method": "r²SCAN", "program": "our DFT code", "energy_above_hull_meV_per_atom": 52, "magnetic_order": "none"}, "notes_on_the_results": {"notes": ["VASP then ran HSE06 on four of the defect's structures and on the perfect cell, with the atoms held. Those are the states that were stable in r²SCAN or might become so, and the hybrid hasn't tested any other charge. The valence-band top is the perfect cell's highest level, moved by r²SCAN's step from its k-point to the true top, and the gap of 3.3 eV is HSE06's by our DFT code.", "As the Fermi level rises through the gap, the defect's charge goes from +1 to −1. (+1/−1) lies 1.55 eV above the valence-band top and 1.80 eV below the conduction-band bottom. It takes more than one electron at once (negative U), and there the charge 0 lies 1.02 eV higher.", "Counting from the valence-band top, the study from r²SCAN's energies, in the same gap, has (+1/−1) at 1.50 eV.", "At a charge of +1, it has 1 Se at 1.50 Å. At a charge of −1, it has 2 Be at 1.44 Å, and 2 Be atoms have moved 0.8 to 0.9 Å towards it.", "HSE06 often makes so wide a gap too narrow, by a few tenths of an eV or, in the widest, by over 2 eV, so levels may lie further from one edge or both than is given, and one just inside the true gap may be missed."]}, "run_times": {"this_property": ["Our DFT code, r²SCAN single point (24 atoms, 25 k-points): 26 s on 4 vCPUs (AMD EPYC).", "Our DFT code, HSE06 single point with band energies (24 atoms, 25 k-points, bands at 2 k-points): 4.1 min on 16 vCPUs (AMD EPYC).", "Our DFT code, r²SCAN single point with band energies (24 atoms, 48 k-points, bands at 4 k-points): 36 s on 4 vCPUs (AMD EPYC).", "Our DFT code, r²SCAN DFPT Γ-point phonons, permittivity and Born charges with their ground state (24 atoms, 32 k-points, further k-points of its own for the field's response): 3.4 min on 16 vCPUs (AMD EPYC).", "pydefect, finite-size charge corrections, 20 runs: 2 to 3 s each on 4 vCPUs, summing to 54 s.", "Its runs, timed or not, include those on the perfect crystal, and the semilocal search for the defect's structures."]}}